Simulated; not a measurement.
{"formula": "SiC", "space_group": "R3m", "property": "surface energy and band edges", "of": {"face": "(1 0 -1 1)", "terminations": ["C, with Si at 0.13 Å, C at 0.71 Å, Si at 0.84 Å and C at 1.06 Å beneath it as cut", "Si, with C at 0.13 Å, Si at 0.71 Å, C at 0.84 Å and Si at 1.06 Å beneath it as cut"]}, "method": {"name": "r²SCAN on a slab", "program": "our DFT code"}, "notes": ["The cut breaks 12.9 Si–C (1.88 to 1.89 Å) bonds per nm², for the two new faces together.", "The slab's two sides differ, so its energy and stress are their means, and any pair of numbers is in the order of the terminations.", "The slab is bare and stoichiometric. A learned potential (PET-OMat) chose its cut.", "The remaining notes are on the crystal's structure and ground state.", "The gap in r²SCAN is typically 20 to 30% too narrow, by our tests."], "caution": "Some of these results are doubtful; see the notes after them.", "values": {"mean_surface_energy_J_per_m2": null, "ionisation_energy_eV": null, "electron_affinity_eV": null}, "structure": {"cell": {"a": 3.078, "c": 37.775}, "sites": [["Si", "3a", 0, 0, 0], ["Si", "3a", 0, 0, 0.1334], ["Si", "3a", 0, 0, 0.2668], ["Si", "3a", 0, 0, 0.5334], ["Si", "3a", 0, 0, 0.7334], ["C", "3a", 0, 0, 0.05], ["C", "3a", 0, 0, 0.1833], ["C", "3a", 0, 0, 0.3167], ["C", "3a", 0, 0, 0.5835], ["C", "3a", 0, 0, 0.7835]], "relaxed_in": "r²SCAN", "starting_structure": "a calculated one from the Materials Project", "slab": {"atoms": 60, "thickness_A": 16.0, "surface_cell": {"a": 3.08, "b": 12.72, "gamma": 97.0}}}, "ground_state": {"method": "r²SCAN", "program": "our DFT code", "energy_above_hull_meV_per_atom": 0, "magnetic_order": "none"}, "notes_on_the_results": {"notes": ["As cut, the slab has an electric field inside, from a polar cut or from charge that passes between its sides, and it wasn't relaxed. Another termination of this face needn't have one. Such a field tilts a slab's levels, and makes its energy depend on its thickness. So its figures are unreliable, and none is given as a value.", "The remaining notes are on the crystal's structure and ground state.", "Another structure of this formula is level with the crystal within the error of its estimate. The estimate rests on a stored DFT result in VASP's r²SCAN, shifted by a fit to the scale of our DFT code's r²SCAN. Only the shift depends on a structure that a learned potential relaxed."], "on_the_method": {"known_error": "None applies, since it gives no value."}}, "run_times": {"this_property": ["The learned potential PET-OMat, first guess at the structure, which DFT may not use (10 atoms): 11 s on 4 vCPUs (AMD EPYC).", "The learned potential PET-OMat, screening and relaxations of candidate slabs, 5 runs (at most 128 atoms): from 22 s (1 face) to 9.7 min (14 faces) on 16 vCPUs (AMD EPYC), summing to 18 min.", "Our DFT code, r²SCAN relaxation in a fixed cell, 2 runs (cell with vacuum): 28 s (70 atoms, 8 k-points, 5 steps) and 43 s (110 atoms, 10 k-points, 4 steps) on 16 vCPUs (AMD EPYC).", "Our DFT code, r²SCAN single point, 18 runs: from 13 s (20 atoms, 324 k-points, cell with vacuum) to 2.9 min (120 atoms, 45 k-points, cell with vacuum) on 16 vCPUs (AMD EPYC), summing to 15 min.", "Our DFT code, r²SCAN single point, 8 runs: from 7 s (10 atoms, 98 k-points) to 22 s (10 atoms, 396 k-points) on 4 vCPUs (AMD EPYC), summing to 1.9 min.", "Our DFT code, r²SCAN single point with band energies (110 atoms, 18 k-points, bands at 22 k-points, cell with vacuum): 1.7 min on 16 vCPUs (AMD EPYC).", "Our DFT code, r²SCAN single point with band energies, 2 runs (10 atoms, bands at 1 k-point): 6 s (121 k-points) and 6 s (100 k-points) on 4 vCPUs (AMD EPYC).", "Our DFT code, HSE06 single point with band energies (10 atoms, 121 k-points, bands at 2 k-points): 12 s on 16 vCPUs (AMD EPYC).", "Our DFT code, HSE06 single point (70 atoms, 8 k-points, cell with vacuum): 14 min on 16 vCPUs (AMD EPYC).", "Together these used 13 vCPU-hours.", "These runs were for 7 cuts of its faces together."]}}